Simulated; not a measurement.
{"defect": "a vacancy of O", "place": "6.0 Å from the electrode's outer plane at interface 1, in the amorphous Al₂O₃", "stack": "amorphous Al₂O₃ between Mo(110) electrodes with 6.2 more O per nm²", "series": ["A vacancy of O, in a stack of amorphous Al₂O₃ between Mo(110) electrodes with 6.2 more O per nm², by its depth"], "model": "The clean cell has 259 atoms and an area of 112 Å², with sides of 10.3 and 10.9 Å. It repeats the electrode and the oxide with no vacuum, so it's a shorted capacitor with two interfaces, whose outer planes of metal are 19.3 Å apart. The electrode is 5 atomic planes of bcc Mo(110). It has r²SCAN's lattice. The oxide has 7 O atoms beyond its formula for each interface. So thin a glass lies partly in layers along the electrodes. The learned potential PET-MAD melted the oxide and cooled it over 19 ps to its bulk's density, with springs that kept the electrode whole and the layers from mixing. r²SCAN took one of 3 such stacks, in which less space charge was frozen than in the lowest, tried 14 local disturbances on it (none of the last round lowered it by over 0.06 eV), and relaxed its atoms and period. It is one model, and a real interface has many structures. A barrier comes from a straight line through the oxide's inner potentials, extended towards the metal, though in a glass they can bend. ", "method": "Plane-wave PAW DFT, with waves that fade out about a cutoff of 510 eV and end at 561, a shifted 2×2×1 k-mesh and 0.2 eV of Gaussian smearing, extrapolated to none. The meta-GGA r²SCAN and the screened hybrid HSE06 each relaxed all the atoms, and the meta-GGA LAK is a single point on r²SCAN's structures. Each functional's last run had a search for lower electronic states, and a free spin unless a note says otherwise. A hybrid gives the oxide the widest gap of these, and is the least suited to the metal. The learned potential PET-MAD relaxed 15 starts at this site. r²SCAN relaxed 4 of the resulting forms and the unrelaxed site, and then the lowest with its ions moved as for a higher and a lower charge. HSE06 began from r²SCAN's lowest, from any near rival of another charge, from the unrelaxed site, and with those moves if a level lay near the Fermi level. Before r²SCAN's lowest form was chosen, another learned potential relaxed 64 distortions of the best so far, which gave no new form to try. The lattice is the clean stack's. Every formation energy includes r²SCAN's step to a 4×4×1 mesh, which is −0.00 eV. The oxide's band edges are its bulk's in the same functional, lined up by the potential at its inner atoms. A glass's lie in the tails of its bands. The cell is neutral, so any charge on the defect comes from the electrodes, whose Fermi level sets it. Every value is for this cell's 8.9 × 10¹³ defects per cm², with no correction to a lone defect. Inside the oxide that density favours smaller charges, lowers a positive defect's levels and raises a negative one's. No value has vibrations or temperature.", "known_errors": "Against 10 measured barriers for electrons, in stacks with stoichiometric interfaces, HSE06 was 1.34 eV off on average (42% of their size), mostly too low. That failed our check, as it did no better between like cases than predicting no change. Against 8 measured barriers for electrons, in stacks with oxidised interfaces, HSE06 was 0.80 eV off on average (25% of their size), mostly too low. That failed our check, as it did no better between like cases than predicting no change. A defect's shift of the barrier had the measured sign in 9 of 9 cases in HSE06, as a median over sites, though 7 of those medians were under 0.1 eV. No formation energy or size of a shift was checked. Where this model's barriers differ from a real gate's, a defect inside the oxide can take another charge there, and its energy differs by about its charge times that. In r²SCAN, doubling the cell's area (at one k-point) lowered the formation energies of charged defects inside the oxide by 0.07 to 0.21 eV in HfO₂ (four cases, averaging 3.5% of their mean size) and by 0.4 to 0.5 eV in SiO₂ (three, 23%). It moved two in amorphous Al₂O₃ by −0.1 and +0.7 eV, the second of which had rebuilt the small cell's glass, and two at an interface by up to 0.06 eV. A harder search, from other random starts, agreed within 0.02 eV in 22 of 23 sampled cases, and lowered one O vacancy in a glass by 1.4 eV (23%). Both used only PET-MAD. Further starts from another learned potential lowered 5 of 50 cases by over 0.1 eV, by a median of 0.4 eV (19%) and up to 4.8, and the method says whether this case had those. No search annealed, so a lower form can still be missed, above all in a glass.", "notes": ["In HSE06 and r²SCAN the bonding also changed over 5 Å from the defect (Mo75–Al197, Mo71–O247 and Mo80–O165), which is particular to this model, and the bands' shifts include that dipole. Atoms there moved by up to 1.0 Å, so in another cell the energy could differ by half an eV or more.", "By a continuum model that is good to about a factor of two, with a charge of +2 its periodic copies raise the formation energy by roughly 0.3 eV, against a lone defect's between the same electrodes.", "In HSE06, LAK and r²SCAN the program warned that some Bader basins are unstable, as they can be in a metal, so those atoms' charges are less sure."], "conventions": "A formation energy exchanges atoms with O₂ molecules. Edges and peaks count from the Fermi level, and the near atoms' places from the defect, with z rising through the oxide from interface 1 to 2. The barrier runs from the Fermi level to the oxide's conduction edge, and HSE06's is for its own relaxed stack. The bands' shift fades towards a far electrode because the two are shorted. A peak is one in the density of Kohn–Sham states on the oxide's atoms near the defect, between −5 and +2.8 eV, and isn't a charge transition level. An orbital of both spins that lay wholly on those atoms would count as two states. The defect's charge state counts from the clean site, and is inferred from the count of electrons, the spin and the electrode's gain of Bader electrons, where those agree. Other charge states are given if they were found within 0.7 eV in r²SCAN, or 0.35 in HSE06. The electrode's gain is a tenth to four fifths of the charge, since the oxide's polarisation offsets part of it, and its outer layer can take part. The energy of moving this site's O atom elsewhere is the vacancy's formation energy plus that of the O in its new place, in a separate cell with r²SCAN's structure, so the two don't interact. A negative scavenging energy means that the electrode's interior would take it. An O that is added at the interface often takes another's site and pushes that one along it or into the oxide, so its energy depends on this model's structure.", "the_site_in_the_clean_stack_in_r²SCAN": [{"atom": "O141", "bonds_angstrom": ["Al 1.78", "Al 1.81", "Al 1.98"], "bader_charge": -1.71}], "formation_energy_eV": {"HSE06": 5.02, "LAK": 5.67, "r²SCAN": 5.54}, "inferred_charge_state": {"HSE06": "+2", "LAK": "+2", "r²SCAN": "+2"}, "scavenging_energies_eV": {"between the electrode's inner atoms": {"HSE06": 4.32, "LAK": 4.65, "r²SCAN": 4.41}}, "moving_its_O_to_the_nearer_interface_eV": {"HSE06": 0.54, "LAK": 1.02, "r²SCAN": 0.77}, "electron_barrier_of_the_clean_interface_eV": {"HSE06": 1.69, "LAK": 1.5, "r²SCAN": 1.46}, "agreement_of_the_functionals": {"formation_energy": "the same sign in all, with a spread of 0.65 eV, or 12% of its mean size"}, "relaxed_structure": {"HSE06": {"bonds_angstrom": {"Al136": {"O149": 1.73, "O173": 1.76, "O163": 1.77, "O87": 1.78}, "Al101": {"O81": 1.7, "O89": 1.81, "O108": 1.82, "O90": 1.83}, "Al204": {"O139": 1.78, "O149": 1.81, "O151": 1.9, "O219": 1.92, "O155": 1.94}}, "distances_across_the_vacancy_angstrom": {"Al136–Al204": {"now": 3.35, "clean": 2.58}, "Al136–Al101": {"now": 4.72, "clean": 3.2}, "Al101–Al204": {"now": 4.31, "clean": 3.66}}, "new_bonds_between_host_atoms_angstrom": {"Mo75–Al197": 2.74, "Al136–O163": 1.77}, "broken_bonds_angstrom": {"Mo71–O247": 2.81, "Mo72–O163": 3.28, "Mo80–O165": 3.25, "O81–Al202": 2.67, "O173–Al197": 3.11}, "largest_move_of_a_host_atom_angstrom": {"within 5 Å": 1.25, "beyond": 1.0}, "near_atoms_angstrom": {"Al204": [1.54, -1.05, 1.18], "Al101": [-2.02, 0.9, -0.28], "O149": [2.03, -1.14, -0.56], "O155": [2.04, 0.82, 1.37], "O89": [-2.29, -0.05, 1.24], "O108": [-1.87, 0.23, -1.96], "O219": [0.17, -1.08, 2.52], "O87": [0.69, -0.46, -2.74], "O90": [-1.34, 2.56, 0.07], "Al136": [2.27, -0.15, -1.96], "Al120": [-0.52, 0.77, -3.04], "Al207": [-1.57, -0.68, 2.73], "O173": [2.45, 1.53, -1.5], "O249": [0.15, 2.26, -2.36], "O151": [1.34, -2.9, 0.8], "Al242": [3.26, 1.91, -0.01], "Al241": [2.27, -2.97, -0.76], "O81": [-3.64, 1.42, -0.29], "O139": [2.94, -1.39, 2.23], "O163": [3.68, -0.82, -2.8]}}, "r²SCAN": {"bonds_angstrom": {"Al136": {"O149": 1.73, "O173": 1.75, "O163": 1.77, "O87": 1.78}, "Al101": {"O81": 1.71, "O89": 1.81, "O108": 1.81, "O90": 1.83}, "Al204": {"O139": 1.79, "O149": 1.8, "O151": 1.9, "O219": 1.91, "O155": 1.94}}, "distances_across_the_vacancy_angstrom": {"Al136–Al204": {"now": 3.34, "clean": 2.58}, "Al136–Al101": {"now": 4.71, "clean": 3.19}, "Al101–Al204": {"now": 4.28, "clean": 3.64}}, "new_bonds_between_host_atoms_angstrom": {"Mo75–Al197": 2.74, "Al136–O163": 1.77}, "broken_bonds_angstrom": {"Mo71–O247": 2.74, "Mo72–O163": 3.26, "Mo80–O165": 3.25, "O81–Al202": 2.6, "O173–Al197": 3.09}, "largest_move_of_a_host_atom_angstrom": {"within 5 Å": 1.26, "beyond": 1.01}}}, "other_minima_without_the_electronic_search": {"HSE06": [{"eV_higher": 1.26}], "r²SCAN": [{"eV_higher": 1.05}]}, "electrons": {"HSE06": {"oxide_edges_nearest_the_defect_in_the_clean_stack_eV": {"valence": -3.77, "conduction": 1.66}, "those_edges_as_the_layer_of_defects_shifts_them_eV": {"valence": -4.22, "conduction": 1.22}, "peaks_that_it_adds_in_that_gap": "none found", "bader_electrons_gained_by_the_electrode": 0.95, "bader_charges": {"Al136": 2.57, "Al101": 2.56, "Al204": 2.58}, "their_changes_from_the_clean_stack": {"Al136": 0.0, "Al101": -0.02, "Al204": -0.01}, "spin_on_the_near_atoms_muB": 0.0, "shift_of_the_oxide's_bands_eV_by_distance_from_that_interface": {"4 Å": -0.27, "8 Å": -0.47, "11 Å": -0.4, "13 Å": -0.28, "16 Å": -0.13}}, "LAK": {"oxide_edges_nearest_the_defect_in_the_clean_stack_eV": {"valence": -2.99, "conduction": 1.49}, "those_edges_as_the_layer_of_defects_shifts_them_eV": {"valence": -3.45, "conduction": 1.03}, "peaks_that_it_adds_in_that_gap": [{"eV": 0.83, "state": "empty", "states_on_the_near_atoms": 1.4, "mostly_on": ["Al101", "O89", "Al204"]}], "bader_electrons_gained_by_the_electrode": 0.91, "bader_charges": {"Al136": 2.59, "Al101": 2.58, "Al204": 2.6}, "their_changes_from_the_clean_stack": {"Al136": 0.0, "Al101": -0.02, "Al204": -0.01}, "spin_on_the_near_atoms_muB": 0.0, "shift_of_the_oxide's_bands_eV_by_distance_from_that_interface": {"4 Å": -0.28, "8 Å": -0.49, "11 Å": -0.44, "13 Å": -0.31, "16 Å": -0.16}}, "r²SCAN": {"oxide_edges_nearest_the_defect_in_the_clean_stack_eV": {"valence": -2.93, "conduction": 1.44}, "those_edges_as_the_layer_of_defects_shifts_them_eV": {"valence": -3.39, "conduction": 0.99}, "peaks_that_it_adds_in_that_gap": "none found", "bader_electrons_gained_by_the_electrode": 0.97, "bader_charges": {"Al136": 2.58, "Al101": 2.57, "Al204": 2.59}, "their_changes_from_the_clean_stack": {"Al136": 0.0, "Al101": -0.02, "Al204": -0.01}, "spin_on_the_near_atoms_muB": 0.0, "shift_of_the_oxide's_bands_eV_by_distance_from_that_interface": {"4 Å": -0.28, "8 Å": -0.48, "11 Å": -0.44, "13 Å": -0.3, "16 Å": -0.16}}}, "run_times": ["search of the defect's forms with the learned potential PET-MAD, 3 runs (258 to 260 atoms): 132 to 316 s each on 16 vCPUs (AMD EPYC, Intel Xeon).", "relaxation with r²SCAN, 23 runs (258 to 260 atoms): 69 to 1,342 s each on 16 vCPUs (AMD EPYC, Intel Xeon).", "single point with r²SCAN, 8 runs (258 to 260 atoms): 272 to 1,055 s each on 16 vCPUs (AMD EPYC).", "relaxations with a learned potential, and not DFT, 3 runs (258 to 260 atoms): 9 to 15 s each on one shared H100.", "single point with HSE06, 2 runs (258 to 259 atoms): 155 to 167 s each on one H200.", "relaxation with HSE06 (259 atoms): 38 s on one H100.", "single point with HSE06, 3 runs (259 to 260 atoms): 148 to 203 s each on one H100.", "relaxation with HSE06, 3 runs (258 to 259 atoms): 36 to 48 s each on one H200.", "single point with LAK, 4 runs (258 to 260 atoms): 894 to 2,065 s each on 16 vCPUs (AMD EPYC, Intel Xeon).", "survey of an interstitial's places with the learned potential PET-MAD, 2 runs (260 atoms): 127 to 194 s each on 16 vCPUs (AMD EPYC).", "single point with PBEsol, 3 runs (259 to 260 atoms): 379 to 652 s each on 16 vCPUs (AMD EPYC)."]}